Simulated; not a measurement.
{"formula": "NpCl5", "space_group": "I4/m", "property": "orbital make-up of the electronic states", "method": {"name": "r²SCAN+rVV10, with Löwdin's projections of the states", "program": "our DFT code", "known_error": "In our tests on 61 crystals, our DFT code and VASP agreed within 0.05 eV on a centre and 1 point on a share nine times in ten, but another choice of orbitals often changes a share by 10 to 60% of itself, and typically moves a centre by 0.1 eV, or by 0.3 for an early metal's d and 0.7 for a metal's p."}, "notes": ["Our DFT code projects the states on free atoms' orbitals, made orthogonal by Löwdin's method, and our own script averages over energy, so counts and shares are approximate.", "A shell's centre is the mean energy of the middle 80% of its filled states, over all its element's atoms, and its marks are the means around their 10% and 90% points. Its count includes its share of the bonds, so a formally empty shell has one too.", "Energies are from the valence-band top, and states are counted down to −12 eV, or −17 for Np 6d and Cl 3p. A shell may have gaps between its marks, so its centre is a mean and needn't be a level. Weight in a distant band can pull a mark far out, and the centre too.", "In reality the 5f states of Np are much changed by spin–orbit coupling and by correlation, which are left out, so their figures are only a rough guide.", "The shares of the highest filled and the lowest empty state are means over any states that are degenerate with them. Those within 0.3 eV can differ, since a flatter band nearby can outweigh that state.", "The rest of the states lies in shells that aren't named, such as most elements' outer s, or in no orbital, as between the atoms. Most metals' empty p shells aren't projected on, so their neighbours' counts and shares take in part of that weight.", "The d shell of Np is wide enough to take in part of the neighbours' states, so its weight in the filled states can be too high.", "The remaining notes are on the crystal's structure and ground state.", "A partly filled 5f shell has several states in r²SCAN, and a calculation can end in one that is up to 0.1 eV per atom above the lowest, with another gap and another ranking of the magnetic orders.", "The ground state's moments on neptunium are the spins alone, without the orbital moments that spin–orbit coupling brings. The real moments on neptunium, and their order, may be quite different, or they may vanish.", "r²SCAN puts the filled 5f levels of neptunium too high and the empty ones too low, so the real gap may be much wider than r²SCAN's, as it was by 1.5 to 2 eV in our tests of three dioxides.", "r²SCAN+rVV10 can choose the wrong magnetic order, or give one to a crystal that really has none."], "caution": "The crystal's structure or ground state is in some doubt; see the notes after the results.", "structure": {"cell": {"a": 8.041, "c": 5.356}, "sites": [["Np", "2a", 0, 0, 0], ["Cl", "2b", 0, 0, 0.5], ["Cl", "8h", 0.0845, 0.2935, 0]], "relaxed_in": "r²SCAN+rVV10", "starting_structure": "a calculated one from the Alexandria database"}, "values": {"filled_shells": {"Np 6d": {"electrons_per_atom": 2.4, "centre_eV": null, "lower_mark_eV": null, "upper_mark_eV": -1.9}, "Np 5f": {"electrons_per_atom": 3.8, "centre_eV": -1.05, "lower_mark_eV": -2.2, "upper_mark_eV": 0.0}, "Cl 3p": {"electrons_per_atom": 5.2, "centre_eV": -1.88, "lower_mark_eV": -3.2, "upper_mark_eV": -0.8}}, "shares_within_0.3_eV_of_the_valence_band_top_percent": {"Np 5f": 71, "Cl 3p": 28, "the rest": 1}, "shares_within_0.3_eV_of_the_conduction_band_bottom_percent": {"Np 5f": 76, "Cl 3p": 23, "the rest": 1}, "shares_of_the_highest_filled_state_percent": {"Np 5f": 66, "Cl 3p": 33, "the rest": 1}, "shares_of_the_lowest_empty_state_percent": {"Np 5f": 85, "Cl 3p": 14, "the rest": 1}}, "ground_state": {"method": "r²SCAN+rVV10", "program": "our DFT code", "energy_above_hull_meV_per_atom": 36, "magnetic_order": "antiferromagnetic"}, "notes_on_the_results": {"notes": ["Part of Np 6d lies far down, among the s bands, which pull its lower mark down to −14.3 eV, and can pull its centre too, which comes out at −5.04 eV, so neither is given as a value.", "The remaining notes are on the crystal's structure and ground state.", "In its magnetic order, a distortion strains the crystal by up to 0.2%, which is averaged out in the structure that is given."]}, "run_times": {"this_property": ["Our DFT code, r²SCAN+rVV10 single point with density of states (12 atoms, 75 k-points, 700-point k-mesh for the density of states, spin-polarised): 5.7 min on 16 vCPUs (Intel Xeon)."]}}